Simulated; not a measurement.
{"formula": "Li4I2BrCl", "space_group": "Pmn2_1", "property": "effective masses", "method": {"name": "r²SCAN+rVV10 without spin–orbit coupling or phonons, as the bare bands' conductivity masses, averaged over each edge's carriers at 300 K", "program": "The DFT code and BoltzTraP2 26.3.1", "known_error": "In our tests against HSE06 with spin–orbit coupling, r²SCAN's mean masses were 8% off for the electrons of 12 semiconductors and 13% off for the holes of nine, which were mostly too light."}, "notes": ["A carrier's mass is the harmonic mean over directions.", "The distance to the next band is the least at one k-point, among the states within 0.1 eV of the edge.", "Spin–orbit coupling on its heavy atoms can change the masses markedly.", "Coordinates of k are in the reciprocal axes of the conventional cell.", "The remaining notes are on the crystal's structure and ground state.", "The gap of a halide in r²SCAN+rVV10 is typically 25 to 35% too narrow, by our tests.", "With spin–orbit coupling a gap in r²SCAN+rVV10 is usually too narrow, so it needn't be nearer the real one than the gap without."], "caution": "Some of these results are doubtful; see the notes after them.", "structure": {"cell": {"a": 8.596, "b": 7.311, "c": 6.831}, "sites": [["Li", "2a", 0, 0.1275, 0], ["Li", "2a", 0, 0.8557, 0.4792], ["Li", "4b", 0.2396, 0.6869, 0.044], ["I", "4b", 0.2498, 0.3194, 0.1379], ["Br", "2a", 0, 0.1667, 0.6344], ["Cl", "2a", 0, 0.8305, 0.1352]], "relaxed_in": "r²SCAN+rVV10", "starting_structure": "a calculated one from the Alexandria database"}, "values": {"electron_mass_mₑ": 0.42, "electron_masses_by_direction_mₑ": {"along c": 0.39, "along b": 0.41, "along a": 0.47}, "electron_density_of_states_mass_mₑ": 0.41, "effective_density_of_conduction_states_at_300_K_per_cm3": 6.6e+18, "conduction_bottom_at": "Γ", "distance_to_the_next_conduction_band_eV": 0.92, "hole_mass_mₑ": 1.2, "hole_masses_by_direction_mₑ": {"along a": 0.46, "along c": 4.5, "along b": 17}, "hole_density_of_states_mass_mₑ": 3.1, "effective_density_of_valence_states_at_300_K_per_cm3": 1.4e+20, "valence_top_at": "zone-boundary point k = (0, 0.5, 0)", "distance_to_the_next_valence_band_eV": 0.01}, "ground_state": {"method": "r²SCAN+rVV10", "program": "dft", "energy_above_hull_meV_per_atom": 19, "magnetic_order": "none"}, "notes_on_the_results": {"notes": ["With spin–orbit coupling the valence top is at Γ, so the holes' masses may differ from these."]}, "run_times": {"this_property": ["r²SCAN+rVV10 single point with band energies, 6 runs (16 atoms, 24 k-points): from 13 s (bands at 30 k-points) to 53 s (bands at 320 k-points) on 16 vCPUs, summing to 2.7 min.", "BoltzTraP2, band interpolation and Boltzmann transport (16 atoms, 7 bands, 655 irreducible k-points): 11 s on 4 vCPUs (Intel Xeon).", "Together these used 44 vCPU-minutes."]}}